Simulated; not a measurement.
{"formula": "Li4CrF6", "space_group": "P2_1/c", "property": "relaxed structure and formation energy", "method": {"name": "r²SCAN+U (U = 1 eV on Cr)", "program": "dft", "known_error": "On oxides and halides with a U in our tests, it missed measured formation enthalpies by 0.03 eV per atom and volumes by 1% on average. Its competing phases and elements may have used any of our builds. Put on one zero, their energies agreed within 0.13 meV per atom in nine of ten, but about one magnetic run in fifty ended in another state."}, "notes": ["The hull is built from a list of measured and predicted phases of these elements, in the same method. Most of those were relaxed by a learned potential and then loosely by DFT, which in a few left the potential's cell as it was.", "The energies of the metals with a U, and of O₂, F₂ and Cl₂, each have a shift that is fitted to measured formation enthalpies.", "In our tests on fluorides of Cr and Co, the method favoured the metal's higher valence by about 0.2 eV per metal atom, which bears on the energy above the hull.", "A label such as Li1 counts that element's sites, in the structure's order.", "The formation energy is relative to bcc Li, Cr's fitted energy and F₂'s fitted energy.", "In our tests on five chlorides and bromides, the gap in r²SCAN with a U was up to 1.5 eV too narrow. We have tested no fluoride, whose gap may be several eV too narrow.", "r²SCAN+U can choose the wrong magnetic order, or give one to a crystal that really has none."], "caution": "Some of these results are doubtful; see the notes after them.", "structure": {"cell": {"a": 4.867, "b": 4.861, "c": 10, "beta": 115.65}, "sites": [["Li", "4e", 0.2784, 0.0463, 0.7909], ["Li", "4e", 0.3833, 0.5419, 0.8575], ["Cr", "2a", 0, 0, 0], ["F", "4e", 0.0298, 0.7123, 0.3358], ["F", "4e", 0.3108, 0.2477, 0.4814], ["F", "4e", 0.3926, 0.7656, 0.6961]], "relaxed_in": "r²SCAN+U (U = 1 eV on Cr)", "before_relaxation": {"source": "a calculated one from the Materials Project", "space_group": "P2_1/c", "cell": {"a": 4.969, "b": 4.96, "c": 10.355, "beta": 115.6}, "sites": [["Li", "4e", 0.2458, 0.0147, 0.7487], ["Li", "4e", 0.3699, 0.5146, 0.859], ["Cr", "2a", 0, 0, 0], ["F", "4e", 0.0373, 0.6984, 0.3299], ["F", "4e", 0.2844, 0.2066, 0.4944], ["F", "4e", 0.4028, 0.7226, 0.6882]]}}, "values": {"formation_energy_eV_per_atom": -3.002, "energy_above_hull_meV_per_atom": 67, "band_gap_eV": 2.49, "gap_is_direct": false, "least_direct_gap_eV": 2.53, "density_g_per_cm3": 3.02, "volume_Å3_per_atom": 9.69, "magnetic_order": "antiferromagnetic", "kind_of_order_is_decided_in_this_method": false, "net_moment_μB_per_formula_unit": 0.0, "dimensions_of_bonding": 3, "is_polar": false, "nearest_neighbours_Å": {"Li–F": 1.88, "Cr–F": 2.0}, "neighbours": {"Li1": "6 F (5 at 1.88 to 2.10 and 1 at 2.71 Å) and 3 Li (1 at 2.49, 1 at 2.53 and 1 at 2.65 Å) [LiF₆ octahedron, uneven bonds, angles 76 to 116°]", "Li2": "6 F (5 at 1.93 to 2.03 and 1 at 2.44 Å) [LiF₆ octahedron, uneven bonds, angles 78 to 105°]", "Cr": "6 F (2 at 2.00, 2 at 2.02 and 2 at 2.43 Å) [CrF₆ octahedron, uneven bonds, angles 85 to 95°]", "F1": "4 Li (3 at 1.89 to 2.03 and 1 at 2.44 Å) and 1 Cr at 2.00 Å", "F2": "4 Li (3 at 1.93 to 2.10 and 1 at 2.71 Å) and 1 Cr at 2.02 Å", "F3": "4 Li (2 at 1.88, 1 at 1.95 and 1 at 1.96 Å) and 1 Cr at 2.43 Å"}, "shortest_distances_of_other_pairs_Å": {"Li–Cr": 2.95}, "lowest_mixture_of_other_formulas": [{"formula": "Li3CrF6", "space_group": "C2/c", "share_of_atoms": 0.606, "formation_energy_eV_per_atom": -3.155, "structure_is_from": "the Materials Project"}, {"formula": "LiF", "space_group": "Fm-3m", "share_of_atoms": 0.364, "formation_energy_eV_per_atom": -3.182, "structure_is_from": "the Materials Project"}, {"formula": "Cr", "share_of_atoms": 0.03}], "energy_above_that_mixture_meV_per_atom": 67}, "notes_on_the_results": {"notes": ["DFT reaches this structure both by itself and after a learned potential has taken the relaxation's first steps. No distortion of lower symmetry was looked for, except any that an order of spins or orbitals brings, so the crystal may be unstable against one.", "The lowest orders that were compared lie within 1 meV per magnetic atom of each other, so in this method the crystal would order only below about 10 K, if at all, unless other pairs of spins couple more strongly.", "The crystal's relaxation moved far from the starting structure.", "Through its 6 F, Li1 shares faces with 2 Li, edges with 3 Li and 2 Cr, and corners with 6 Li (Li–F–Li 129 to 144°) and 2 Cr. Through its 6 F, Li2 shares faces with 2 Li, edges with 3 Li and 1 Cr, and corners with 6 Li (Li–F–Li 129 to 145°) and 4 Cr. Through its 6 F, Cr shares edges with 6 Li, and corners with 12 Li.", "No other structure of this formula was found to lie lower.", "The lowest calculated mixture of competing phases rests on the fitted energy of Cr, with which that metal's compounds are usually off by 0.1 eV for each of its atoms, and seldom by over 0.3. Alloys and other metal-rich compounds of Cr are left out in r²SCAN+U, and one of them might lower the mixture.", "The magnetic order is undecided, since the lowest states are too close to rank with confidence.", "The gap depends on the order: in r²SCAN+U and on the same k-points, another state, with a net moment of 4.0 μB per formula unit, has a gap that is 0.06 eV narrower.", "Occupations of the d shells' natural orbitals, out of 1 for each spin, with U = 1 eV on Cr: Cr, majority 0.99 × 3, 0.96, 0.17 and minority 0.13, 0.07, 0.05, 0.04, 0.03.", "The electrons with a U may settle in several states, and this is the lowest that a search found in this cell.", "The band gap is indirect, from the zone-boundary point k = (0, 0.5, 0) to a point near k = (0.28, 0.29, −0.67). The least direct gap lies at a point near k = (0.2, 0.25, −0.15). Here k is in the reciprocal axes of the conventional cell."]}, "run_times": {"relaxation_and_ground_state": ["The learned potential PET-OMat, first guess at the structure, which DFT may not use (22 atoms): 10 s on 4 vCPUs (AMD EPYC).", "r²SCAN+U single point, 10 runs (22 atoms, spin-polarised): from 14 s (24 k-points, light settings) to 24 s (48 k-points) on 4 vCPUs (Intel Xeon), summing to 3.4 min.", "r²SCAN+U single point, 9 runs (spin-polarised): from 9 s (44 atoms, 16 k-points, light settings) to 39 s (22 atoms, 180 k-points) on 16 vCPUs (Intel Xeon), summing to 2.4 min.", "r²SCAN+U search for the lowest filling of the orbitals, 3 runs (22 atoms, 12 k-points, spin-polarised, light settings): 19 to 54 s each on 4 vCPUs (Intel Xeon), summing to 1.8 min.", "r²SCAN+U relaxation, 2 runs (22 atoms, spin-polarised, 7 steps): 15 s (48 k-points) and 19 s (36 k-points) on 16 vCPUs (Intel Xeon).", "r²SCAN+U single point with band energies, 2 runs (22 atoms, 180 k-points, spin-polarised): 32 s (bands at 75 k-points) and 75 s (bands at 157 k-points) on 16 vCPUs (Intel Xeon).", "Together these used 98 vCPU-minutes."]}}